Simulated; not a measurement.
{"formula": "NaAgMgI4", "space_group": "Imma", "property": "relaxed structure and formation energy", "method": {"name": "r²SCAN+rVV10", "program": "our DFT code"}, "notes": ["A learned potential took the relaxation's first steps, and DFT finished it. No distortion of lower symmetry was looked for, except any that an order of spins or orbitals brings, so the crystal may be unstable against one.", "The values with spin–orbit coupling rest on a further run, with no atom moved. All the others leave it out. In our tests on six compounds, our DFT code and VASP differed by 0.01 eV per atom on average in the coupling's effect on the formation energy.", "The hull is built from a list of measured and predicted phases of these elements, in the same method. Most of those were relaxed by a learned potential and then loosely by DFT, which in a few left the potential's cell as it was.", "In our tests the cohesive energies of 22 transition metals missed by 0.4 eV per atom on average, and a compound carries its elements' errors in proportion.", "A label such as I1 counts that element's sites, in the structure's order.", "The formation energy is relative to bcc Na, fcc Ag, hcp Mg and solid I₂.", "Our list of phases has no other structure of this formula, so none was compared.", "r²SCAN+rVV10 puts Cu's and Ag's filled d levels too high, so such a compound's gap is typically 1 to 2 eV too narrow, and can close.", "With spin–orbit coupling a gap in r²SCAN+rVV10 is usually too narrow, so it needn't be nearer the real one than the gap without."], "structure": {"cell": {"a": 8.675, "b": 8.828, "c": 12.51}, "sites": [["Na", "4c", 0.25, 0.25, 0.25], ["Ag", "4e", 0, 0.25, 0.6377], ["Mg", "4a", 0, 0, 0], ["I", "8h", 0, 0.0054, 0.2295], ["I", "8i", 0.2346, 0.25, 0.9984]], "relaxed_in": "r²SCAN+rVV10", "before_relaxation": {"source": "a calculated one from the Alexandria database", "space_group": "Imma", "cell": {"a": 8.856, "b": 8.978, "c": 12.658}, "sites": [["Na", "4c", 0.25, 0.25, 0.25], ["Ag", "4e", 0, 0.25, 0.6384], ["Mg", "4a", 0, 0, 0], ["I", "8h", 0, 0.0059, 0.2285], ["I", "8i", 0.2318, 0.25, 0.9968]]}}, "values": {"formation_energy_eV_per_atom": -0.982, "energy_above_hull_meV_per_atom": 39, "cohesive_energy_eV_per_atom": 2.69, "band_gap_eV": 2.81, "gap_is_direct": true, "least_direct_gap_eV": 2.81, "density_g_per_cm3": 4.6, "volume_Å3_per_atom": 34.21, "magnetic_order": "none", "formation_energy_with_spin_orbit_eV_per_atom": -0.966, "band_gap_with_spin_orbit_eV": 2.54, "least_direct_gap_with_spin_orbit_eV": 2.54, "dimensions_of_bonding": 3, "is_polar": false, "nearest_neighbours_Å": {"Ag–I": 2.8, "Mg–I": 2.87, "Na–I": 3.07}, "neighbours": {"Na": "6 I (4 at 3.07 and 2 at 3.15 Å) [NaI₆ octahedron, angles 83 to 97°]", "Ag": "4 I (2 at 2.80 and 2 at 2.86 Å) [AgI₄ tetrahedron]", "Mg": "6 I (2 at 2.87 and 4 at 3.00 Å) [MgI₆ octahedron, angles 85 to 95°]", "I1": "1 Ag at 2.80 Å, 1 Mg at 2.87 Å and 2 Na at 3.07 Å", "I2": "1 Ag at 2.86 Å, 2 Mg at 3.00 Å and 1 Na at 3.15 Å"}, "lowest_mixture_of_other_formulas": [{"formula": "MgI2", "space_group": "P-3m1", "share_of_atoms": 0.429, "formation_energy_eV_per_atom": -1.223, "structure_is_from": "the Materials Project"}, {"formula": "AgI", "space_group": "P6_3mc", "share_of_atoms": 0.286, "formation_energy_eV_per_atom": -0.269, "structure_is_from": "the Materials Project"}, {"formula": "NaI", "space_group": "Fm-3m", "share_of_atoms": 0.286, "formation_energy_eV_per_atom": -1.472, "structure_is_from": "the Materials Project"}], "energy_above_that_mixture_meV_per_atom": 39}, "notes_on_the_results": {"notes": ["Through its 6 I, Na shares edges with 2 Na and 4 Mg, and corners with 6 Ag. Through its 4 I, Ag shares corners with 6 Na and 6 Mg. Through its 6 I, Mg shares edges with 4 Na and 2 Mg, and corners with 6 Ag.", "No moments survive from a start with parallel spins.", "The band gap is direct, at Γ."], "on_the_method": {"known_error": "On compounds with a large volume per atom in our tests, it missed measured formation enthalpies by 0.06 eV per atom and volumes by 1.7% on average. Its competing phases and elements may have used any of our builds. Put on one zero, their energies agreed within 0.13 meV per atom in nine of ten, but about one magnetic run in fifty ended in another state."}}, "run_times": {"relaxation_and_ground_state": ["The learned potential PET-MAD, first guess at the structure, which DFT may not use (14 atoms): 11 s on 4 vCPUs (AMD EPYC).", "Our DFT code, r²SCAN+rVV10 single point, 3 runs (14 atoms): from 16 s (16 k-points) to 25 s (3×3×3 k-mesh, spin-polarised) on 4 vCPUs (Intel Xeon), summing to 63 s.", "Our DFT code, r²SCAN+rVV10 relaxation (14 atoms, 3×3×3 k-mesh, 5 steps): 9 s on 16 vCPUs (Intel Xeon).", "Our DFT code, r²SCAN+rVV10 single point with band energies (14 atoms, 3×3×3 k-mesh, bands at 55 k-points): 14 s on 16 vCPUs (Intel Xeon).", "Our DFT code, r²SCAN+rVV10 single point with band energies (14 atoms, 3×3×3 k-mesh, bands at 4 k-points): 21 s on 4 vCPUs (Intel Xeon).", "Our DFT code, r²SCAN+rVV10+SOC single point with band energies, 2 runs (14 atoms, 16 k-points): 15 s (bands at 11 k-points) and 29 s (with a search for the band edges over many further k-points) on 16 vCPUs (Intel Xeon).", "Together these used 24 vCPU-minutes."]}}